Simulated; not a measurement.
{"formula": "K4AgPu3S8", "space_group": "C2/m", "property": "electric field gradients and quadrupole couplings", "method": {"name": "r²SCAN+rVV10", "program": "dft", "known_error": "In our tests on 74 crystals, none a known magnet or with a U, 83 quadrupole couplings lay typically 10% from the measured ones, but small ones can be far off, and in four salts with nearly degenerate d orbitals Fe's Mössbauer splittings were mostly 1.6 to 3 times too large."}, "notes": ["The gradients are for atoms at rest. Vzz is the tensor's principal value of largest size. A coupling is the size of eQVzz/h, for the isotope's tabulated quadrupole moment Q (Stone, IAEA, INDC(NDS)-0833, 2021). A site's number counts its element's sites in the structure's order.", "Spin–orbit coupling is left out, which can move the gradients at and beside Pu. In our tests it moved some heavy elements' by next to nothing, and Bi's in Bi₂Se₃ by over half.", "The gradients are those of the magnetic state, whose order, uneven filling of the orbitals or slight distortion can give a site a gradient or an asymmetry that the structure's symmetry forbids. Where it makes a site's atoms differ, the largest is given. An NQR line leaves out the hyperfine field of that order, which would split it.", "The remaining notes are on the crystal's structure and ground state.", "A partly filled 5f shell has several states in r²SCAN, and a calculation can end in one that is up to 0.1 eV per atom above the lowest, with another gap and another ranking of the magnetic orders.", "r²SCAN puts the filled 5f levels of plutonium too high and the empty ones too low, which can close a gap, and then makes its magnetic order unreliable.", "r²SCAN+rVV10 can give a metal moments that are too large, or that the real one lacks, and can choose the wrong order."], "caution": "Some of these results are doubtful; see the notes after them.", "structure": {"cell": {"a": 13.961, "b": 8.159, "c": 8.563, "beta": 122.55}, "sites": [["K", "2a", 0, 0, 0], ["K", "2b", 0, 0.5, 0], ["K", "4e", 0.25, 0.25, 0], ["Ag", "2c", 0, 0, 0.5], ["Pu", "2d", 0, 0.5, 0.5], ["Pu", "4f", 0.25, 0.25, 0.5], ["S", "4i", 0.2421, 0, 0.7037], ["S", "4i", 0.2647, 0, 0.2947], ["S", "8j", 0.0196, 0.2583, 0.2972]], "relaxed_in": "r²SCAN+rVV10", "starting_structure": "a calculated one from the Alexandria database"}, "values": {"sites": {"K1": {"Vzz_1e21_V_per_m2": -1.75, "asymmetry": 0.27, "Vzz_axis": "at 46° to its shortest bond (to S)", "isotope": "39K", "quadrupole_coupling_size_MHz": 2.56, "highest_NQR_line_MHz": 1.29}, "K2": {"Vzz_1e21_V_per_m2": -2.19, "asymmetry": 0.03, "Vzz_axis": "at 43° to its shortest bond (to S)", "isotope": "39K", "quadrupole_coupling_size_MHz": 3.19, "highest_NQR_line_MHz": 1.59}, "K3": {"Vzz_1e21_V_per_m2": -1.68, "asymmetry": 0.24, "Vzz_axis": "at 47° to its shortest bond (to S)", "isotope": "39K", "quadrupole_coupling_size_MHz": 2.45, "highest_NQR_line_MHz": 1.24}, "Ag": {"Vzz_1e21_V_per_m2": 2.95, "asymmetry": 0.09}, "Pu1": {"Vzz_1e21_V_per_m2": null}, "Pu2": {"Vzz_1e21_V_per_m2": null}, "S1": {"Vzz_1e21_V_per_m2": null}, "S2": {"Vzz_1e21_V_per_m2": -0.63, "asymmetry": 0.32, "isotope": "33S", "quadrupole_coupling_size_MHz": 1.06, "highest_NQR_line_MHz": 0.537}, "S3": {"Vzz_1e21_V_per_m2": 1.18, "asymmetry": 0.31, "isotope": "33S", "quadrupole_coupling_size_MHz": 1.98, "highest_NQR_line_MHz": 1.01}}}, "ground_state": {"method": "r²SCAN+rVV10", "program": "dft", "energy_above_hull_meV_per_atom": 33, "magnetic_order": "ferromagnetic", "kind_of_order_is_decided_in_this_method": false}, "notes_on_the_results": {"notes": ["In 10²¹ V/m², Vzz comes out as +23.5 (asymmetry 0.87) at Pu1 and +20.2 (asymmetry 0.63) at Pu2. That isn't given as a value, since the f shell may be partly filled, and this calculation can't be relied on for which of its orbitals are filled.", "In 10²¹ V/m², Vzz comes out as −0.79 (asymmetry 0.65) at S1. That isn't given as a value, since it changes much with the k-points.", "At Ag, S2 and S3, a coarser mesh of k-points may change the gradient by up to a quarter, or by 0.04 × 10²¹ V/m² where it is small.", "Where the asymmetry is near 1, Vzz's sign and axis say little.", "The remaining notes are on the crystal's structure and ground state.", "The ground state's moments on plutonium are the spins alone, without the orbital moments that spin–orbit coupling brings. The real moments on plutonium, and their order, may be quite different, or they may vanish.", "The magnetic order is undecided, since the lowest states are too close to rank with confidence.", "Spin–orbit coupling takes the ground state's density of states at the Fermi level from 0.49 to 0.37 per eV per atom."]}, "run_times": {"this_property": ["r²SCAN+rVV10 single point with electric field gradients, 2 runs (16 atoms, spin-polarised): 3.6 min (6×6×6 k-mesh) and 4.2 min (8×8×8 k-mesh) on 16 vCPUs."]}}